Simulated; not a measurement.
{"formula": "BaRhSbO6", "space_group": "P312", "property": "band gap", "method": {"name": "HSE06, without phonons or spin–orbit coupling", "program": "dft", "known_error": "In our one test on a magnet of a 4d or 5d metal HSE06's gap was about 2 eV wider than the measured one, and in 44 magnetic insulators of 3d metals it missed by 0.7 eV on average."}, "notes": ["Whether the gap is direct is judged in the zone of the magnetic cell, which is twice as large as the crystal's primitive cell and folds its bands.", "Spin–orbit coupling, which is left out, may change this gap.", "The remaining notes are on the crystal's structure and ground state.", "The magnetic orders were compared without spin–orbit coupling, which is strong on Rh, and can change which is lowest.", "r²SCAN can choose the wrong magnetic order, or give one to a crystal that really has none."], "caution": "Some of these results are doubtful; see the notes after them.", "values": {"band_gap_eV": 1.7, "gap_type": "indirect", "least_direct_gap_eV": 1.73, "band_gap_with_spin_orbit_eV": null}, "structure": {"cell": {"a": 5.269, "c": 5.772}, "sites": [["Ba", "1a", 0, 0, 0], ["Rh", "1d", "1/3", "2/3", 0.5], ["Sb", "1f", "2/3", "1/3", 0.5], ["O", "6l", 0.0051, 0.3908, 0.3065]], "relaxed_in": "r²SCAN", "starting_structure": "a calculated one from the Alexandria database"}, "ground_state": {"method": "r²SCAN", "program": "dft", "energy_above_hull_meV_per_atom": 50, "band_gap_eV": 0.41, "band_gap_with_spin_orbit_eV": 0.35, "magnetic_order": "antiferromagnetic"}, "notes_on_the_results": {"notes": ["HSE06 can hold up moments and open a false gap in a compound of a 4d or 5d metal that is really a metal, as many ruthenates and molybdates are.", "HSE06 with spin–orbit coupling isn't set up here for magnets. The change that the coupling makes in r²SCAN would leave a gap of 1.64 eV, but what it does to this partly filled shell there needn't hold in HSE06."]}, "run_times": {"this_property": ["HSE06 single point with band energies (18 atoms, 32 k-points, bands at 2 k-points, spin-polarised): 74 s on 16 vCPUs (AMD EPYC)."]}}